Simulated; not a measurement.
{"series": "Steps on Ni(100)", "what_changes": "the step's direction", "about": "These values are gathered from the members' own records, and the series may have further members that aren't given here. A pair of members is compared in the methods that have both. The methods disagree on it if two put it in opposite orders, each by more than any stated margin, and it's otherwise too close to tell if one is within that margin. Signs are counted likewise. A percentage is null where the mean size is within the margin. Agreement between methods doesn't show that they're right.", "quantities": [{"quantity": "the step's energy with the widest terraces calculated, in meV/Å", "methods_and_checks": ["Single points in VASP on PBEsol's structures, each stretched to the method's own bulk lattice, at 0 K and with no reconstruction. The slabs are about 18 Å thick, with 0.3 eV of smearing. The method missed our check against eight measured ratios of step energies, with a median error of 14% in r²SCAN+rVV10."], "members": [{"member": "the step along [010]", "r²SCAN+rVV10": 109.2, "PBEsol": 115.8, "RPBE": 88.0, "LDA": 123.9}, {"member": "the step along [011]", "r²SCAN+rVV10": 73.2, "PBEsol": 85.7, "RPBE": 64.0, "LDA": 90.3}], "agreement": {"margin": 3.0, "all methods": {"on_each_member's_sign": {"agree": 2, "disagree": 0}, "on_each_pair's_order": {"agree": 1, "disagree": 0}}, "PBEsol against r²SCAN+rVV10": {"on_each_member's_sign": {"agree": 2, "disagree": 0}, "on_each_pair's_order": {"agree": 1, "disagree": 0}, "mean_difference": 9.55, "mean_absolute_difference_as_percent_of_the_mean_size": 10.5, "mean_absolute_difference_in_changes_between_members_as_percent_of_their_mean_size": 16.4}, "RPBE against r²SCAN+rVV10": {"on_each_member's_sign": {"agree": 2, "disagree": 0}, "on_each_pair's_order": {"agree": 1, "disagree": 0}, "mean_difference": -15.2, "mean_absolute_difference_as_percent_of_the_mean_size": 16.7, "mean_absolute_difference_in_changes_between_members_as_percent_of_their_mean_size": 33.3}, "LDA against r²SCAN+rVV10": {"on_each_member's_sign": {"agree": 2, "disagree": 0}, "on_each_pair's_order": {"agree": 1, "disagree": 0}, "mean_difference": 15.9, "mean_absolute_difference_as_percent_of_the_mean_size": 17.4, "mean_absolute_difference_in_changes_between_members_as_percent_of_their_mean_size": 6.7}}}]}